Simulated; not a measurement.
{"formula": "Cu2ZnGeTe3S", "space_group": "Cm", "property": "point defect", "of": {"defect": "S vacancy"}, "method": {"name": "HSE06 supercell at one k-point, with the atoms held where r²SCAN+rVV10 left them after a search in PBEsol, and corrected for its size", "program": "VASP 6.6.1, with our DFT code for the band gap and the permittivities, and pydefect 0.10.1 for the correction", "known_error": "Seven anion vacancies' levels were 0.5 eV from measured ones on average; those tests had no host whose gap r²SCAN closes."}, "notes": ["The remaining notes are on the crystal's structure and ground state.", "r²SCAN+rVV10 puts Cu's and Ag's filled d levels too high, so such a compound's gap is typically 0.6 to 1.1 eV too narrow, and can close."], "caution": "Some of these results are doubtful; see the notes after them.", "structure": {"cell": {"a": 8.185, "b": 8.263, "c": 7.051, "beta": 124.96}, "sites": [["Cu", "4b", 0, 0.2235, 0], ["Zn", "2a", 0.4655, 0, 0.4591], ["Ge", "2a", 0.0059, 0, 0.4673], ["Te", "2a", 0.613, 0, 0.2034], ["Te", "4b", 0.1221, 0.2503, 0.7407], ["S", "2a", 0.112, 0, 0.2246]], "relaxed_in": "r²SCAN+rVV10", "starting_structure": "a calculated one from the Open Quantum Materials Database"}, "values": {"host_band_gap_eV": 0.49, "stable_charges": [0], "transition_levels": []}, "ground_state": {"method": "r²SCAN+rVV10", "program": "our DFT code", "energy_above_hull_meV_per_atom": 61, "magnetic_order": "none"}, "notes_on_the_results": {"notes": ["Charges from +2 to −2 were calculated, in a supercell of 48 atoms whose images lie 10.9 Å apart. There, at one mean-value k-point, away from Γ, VASP relaxed twelve defect structures with PBEsol, and then, with r²SCAN+rVV10, the best at each charge that the defect held. A relaxation stops, often at its first step in the second functional, once it is predicted to gain under 4 meV more in the first or 8 meV in the second, and that gain is counted. One that runs out of steps may have up to 50 meV left. The size correction (after Kumagai and Oba) uses a static permittivity of 10.8 to 11.8 by axis, from our DFT code's perturbation theory with r²SCAN. That functional gives this crystal next to no gap, so the permittivity is a rough one, from a coarse k-mesh that avoids the points of high symmetry, and with the response to a field in HSE06.", "VASP then ran HSE06 on two of the defect's structures and on the perfect cell, with the atoms held. Those are the states that were stable in r²SCAN or might become so, and the hybrid hasn't tested any other charge. The valence-band top is the perfect cell's highest level, moved by r²SCAN's step from its k-point to the true top, and the gap of 0.5 eV is HSE06's by our DFT code. Spin–orbit coupling is left out, and may narrow that gap by up to a few tenths of an eV.", "The defect is neutral at every Fermi level, with no level found in the gap. No positive state was found to be stable in the gap. No negative state was found to be stable in the gap (though the crossing (0/−1) lies only 0.09 eV inside the conduction band).", "Counting from the valence-band top, the study from r²SCAN+rVV10's energies, in the same gap, has no level in the gap.", "At a charge of 0, its 2 nearest Cu (at first 2.26 Å away) move about 0.7 Å inwards, its nearest Ge (at first 2.32 Å away) moves about 0.45 Å inwards, and its nearest Zn (at first 2.37 Å away) moves about 0.6 Å inwards.", "In r²SCAN+rVV10 the crystal's bands meet or nearly do, so its step to the valence-band top is rough."]}, "run_times": {"this_property": ["Our DFT code, r²SCAN single point, 2 runs (8 atoms): 25 s (60 k-points) and 35 s (200 k-points) on 4 vCPUs (Intel Xeon).", "Our DFT code, r²SCAN single point with band energies, 4 runs (8 atoms): from 14 s (100 k-points, bands at 4 k-points) to 1.8 min (128 k-points, bands at 1,053 k-points) on 4 vCPUs (Intel Xeon), summing to 3.5 min.", "Our DFT code, HSE06 single point with band energies, 2 runs (8 atoms, 75 k-points): 76 s (bands at 5 k-points) and 1.9 min (bands at 3 k-points) on 16 vCPUs (AMD EPYC).", "Our DFT code, HSE06 single point (8 atoms, 75 k-points): 72 s on 16 vCPUs (AMD EPYC).", "Our DFT code, r²SCAN DFPT permittivity and Born charges with their ground state, stopped by an error (8 atoms, 45 k-points): 2.6 min on 16 vCPUs (AMD EPYC).", "Our DFT code, HSE06 DFPT permittivity and Born charges with their ground state (8 atoms, 45 k-points): 14 min on 16 vCPUs (AMD EPYC).", "Our DFT code, r²SCAN DFPT Γ-point phonons with their ground state (8 atoms, 45 k-points): 30 min on 4 vCPUs (AMD EPYC 9R45).", "pydefect, finite-size charge corrections, 12 runs: 2 to 3 s each on 4 vCPUs (AMD EPYC), summing to 30 s.", "Its runs, timed or not, include those on the perfect crystal, and the semilocal search for the defect's structures."]}}